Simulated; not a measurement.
{"title": "C₂H₄(g) → C₂H₄*, at the two atoms of one dimer (bare Ge and bare Ge) on otherwise H-covered Si(001)-2×1", "sort": "addition to dangling bonds", "process": "epitaxy on Si from the vapour, or its doping, pretreatment or contamination", "equation": "C₂H₄(g) → C₂H₄*", "surface": "H-covered Si(001)-2×1: rows of dimers, eight to a cell. Each dangling bond bears H, except at the reacting site. The site is the two atoms of one dimer (Ge and Ge), which are bare. What it costs to uncover a site isn't counted. In the equation, * marks a group on the surface.", "molecules": ["ethylene"], "series": [{"series": "addition to dangling bonds, as the reaction changes (crystal: Si; face: (001)-2×1; cover of the other sites: H; at the two atoms of one dimer (bare Ge and bare Ge))", "what_changes": "the reaction", "here": "C₂H₄(g) → C₂H₄*"}, {"series": "addition to dangling bonds, as the site's atoms change (reaction: C₂H₄(g) → C₂H₄*; crystal: Si; face: (001)-2×1; cover of the other sites: H; site: the two atoms of one dimer)", "what_changes": "the site's atoms", "here": "at the two atoms of one dimer (bare Ge and bare Ge)"}, {"series": "addition to dangling bonds, as the cover of the other sites changes (reaction: C₂H₄(g) → C₂H₄*; crystal: Si; face: (001)-2×1; at the two atoms of one dimer (bare Ge and bare Ge))", "what_changes": "the cover of the other sites", "here": "H"}], "method": {"slab": "The slab has 7 atomic layers, and was built at the bulk's r²SCAN+rVV10 lattice constants. Its lowest two layers are held, as is the underside's ending of H. The top's reconstruction and cover were chosen, and weren't tested against others. For this record DFT relaxed all but the 64 held atoms of the slab's 158 (Ge₂Si₁₁₀H₄₆), in a periodic cell of 15.37 by 15.37 Å at 90° (2.36 nm²) that is 25 Å high.", "dft": "Plane-wave PAW DFT in our DFT code, with a cutoff of 510 eV (around which the plane waves fade out), the single k-point (0.25, 0.25), Gaussian smearing of 0.02 eV and a dipole correction. Each gas is one molecule in a box, at the same cutoff. Structures were converged on r²SCAN+rVV10's own forces, to 0.03 eV/Å unless a doubt says otherwise, by our optimiser, in which a learned potential only chooses the next point. Each energy is then a single point with a search for lower electronic states, magnetic ones included. The values in HSE06-D3(BJ), rev-vdW-DF2, RPBE and ωB97M-V are such single points on r²SCAN+rVV10's structures, and not those methods' own minima or saddles. RPBE has no dispersion term, so can put a state that dispersion binds, as it does a large adsorbed molecule, far too high.", "search": "Paths were searched with the potential PET-MAD (PET-MAD-S 1.6, learned from r²SCAN without spin), with D3(BJ) added. From 1 choice of reacting atoms it relaxed 113 poses with the bonds half made, tried to climb from 9 of them to saddles, and drove the bonds from 10 other starts, and found 14 paths, repeats included. One of the lowest paths was then tried in DFT. Each saddle has a negative curvature in DFT, and was followed down on both sides. A lower path, or another reaction altogether, may exist. Any barrier between the gas and the path's start wasn't searched for in DFT.", "clusters": "A value “on a cluster” is the slab's in ωB97M-V, plus the named method's less ωB97M-V's on C2H16Ge2Si7, which is cut from each structure around the reacting atoms, with H on its 12 cut bonds. A gas is its own cluster. Those runs are our DFT code's, all-electron and scalar-relativistic, with the functionals in x2c-TZVPPall with added diffuse functions, and with no counterpoise correction. CCSD(T) is on restricted Hartree–Fock orbitals, with a frozen core and frozen natural orbitals, in x2c-TZVPPall, and MP2 adds the step to x2c-QZVPPall with diffuse functions, without extrapolating. Whatever the cluster leaves out, such as most of a molecule's binding by dispersion, stays the hybrid's. As a test of the cut, the change from r²SCAN+rVV10 to ωB97M-V in the barrier differs by 0.02 eV between cluster and slab, or 6% of that value.", "zero_point_terms": "They are harmonic, from the vibrations of 12 atoms at and around the reacting bonds, with all the others held. Each is for r²SCAN+rVV10's own states, and needn't suit a method whose value is between others.", "warnings": "The optimiser's points go through the program's interface for dynamics, which can warn of a trajectory's energy whenever the search jumps to an unrelated structure. A real change of electronic state at a given structure shows against its single point, and is then listed as a doubt."}, "known_errors": ["This sort of step missed our check against measurements. Against the measured activation energy of acetylene's sticking on Si(001), with zero-point terms added and the lowest of our mechanisms, r²SCAN+rVV10 was 0.50 eV too low (311% of its size). On the same structures the error was 0.48 eV (302%) in HSE06-D3(BJ), 0.41 eV (255%) in rev-vdW-DF2, 0.01 eV (6%) in RPBE. An apparent activation energy of sticking is only a rough measure of the saddle's energy from the gas.", "In 94 random steps of this kind, a second search with two to four times the tries found a path more than 0.1 eV lower, or one with no barrier, in 6, where barriers averaged 1.0 eV. Six slower ones hadn't ended, and neither search can find a mechanism that wasn't among its routes.", "On our structures, mostly of non-metals, VASP's single points repeated 133 of r²SCAN+rVV10's barriers to 0.008 eV on average (1% of their mean size), and 159 reaction energies to 0.012 eV (1%). A finer k-mesh moved such values by under 0.01 eV on average (under 1%), and by 0.17 eV at most.", "Energies are electronic ones, extrapolated to no smearing, with no zero-point, thermal or entropy terms and no spin–orbit coupling. They hold for this slab and coverage, and the slab's size wasn't varied for this case."], "reacting_bonds": {"site_and_mechanism": "one C atom bonds to each site", "bonds_to_form": ["C159–Ge11", "C160–Ge12"]}, "outcome": "One saddle was found on the path.", "values": [{"quantity": "barrier", "definition": "The energy of the saddle less that of the path's start.", "eV": {"r²SCAN+rVV10": 0.29, "CCSD(T) on a cluster": 0.44, "HSE06-D3(BJ)": 0.34, "rev-vdW-DF2": 0.31, "RPBE": 0.26, "ωB97M-V": 0.53}, "agreement": "The slab's 4 methods with dispersion span 0.24 eV, or 83% of r²SCAN+rVV10's value.", "zero_point_term_to_add_eV": {"r²SCAN+rVV10": -0.02}}, {"quantity": "saddle's energy from the gas", "definition": "The energy of the saddle less that of the reactants apart. It's negative where the saddle lies below the gas's level.", "eV": {"r²SCAN+rVV10": -0.41, "CCSD(T) on a cluster": -0.19, "HSE06-D3(BJ)": -0.39, "rev-vdW-DF2": -0.3, "RPBE": 0.18, "ωB97M-V": -0.19}, "agreement": "The slab's 4 methods with dispersion agree on the sign, and span 0.22 eV, or 54% of r²SCAN+rVV10's value. RPBE, without dispersion, has the opposite sign to r²SCAN+rVV10.", "zero_point_term_to_add_eV": {"r²SCAN+rVV10": 0.05}}, {"quantity": "reverse barrier", "definition": "The energy of the saddle less that of the path's end.", "eV": {"r²SCAN+rVV10": 1.19, "CCSD(T) on a cluster": 1.39, "HSE06-D3(BJ)": 1.26, "rev-vdW-DF2": 0.97, "RPBE": 0.97, "ωB97M-V": 1.42}, "agreement": "The slab's 4 methods with dispersion span 0.45 eV, or 38% of r²SCAN+rVV10's value.", "zero_point_term_to_add_eV": {"r²SCAN+rVV10": -0.04}}, {"quantity": "adsorption energy", "definition": "The energy of the path's start less that of the reactants apart. It's negative where the gas binds, before it reacts. Only places near the reacting sites were searched.", "eV": {"r²SCAN+rVV10": -0.7, "CCSD(T) on a cluster": -0.63, "HSE06-D3(BJ)": -0.73, "rev-vdW-DF2": -0.61, "RPBE": -0.08, "ωB97M-V": -0.73}, "agreement": "The slab's 4 methods with dispersion agree on the sign, and span 0.12 eV, or 17% of r²SCAN+rVV10's value. RPBE, without dispersion, has the same sign as r²SCAN+rVV10.", "zero_point_term_to_add_eV": {"r²SCAN+rVV10": 0.07}}, {"quantity": "reaction energy", "definition": "The energy of the path's end less that of the reactants apart. It's negative where the step releases energy. The product is the minimum in which this path ends, and may not be the lowest.", "eV": {"r²SCAN+rVV10": -1.6, "CCSD(T) on a cluster": -1.58, "HSE06-D3(BJ)": -1.65, "rev-vdW-DF2": -1.27, "RPBE": -0.79, "ωB97M-V": -1.61}, "agreement": "The slab's 4 methods with dispersion agree on the sign, and span 0.38 eV, or 24% of r²SCAN+rVV10's value. RPBE, without dispersion, has the same sign as r²SCAN+rVV10.", "zero_point_term_to_add_eV": {"r²SCAN+rVV10": 0.09}}], "rate_constants": {"about": "log₁₀ of rates in s⁻¹ over one saddle at one site, by harmonic transition-state theory. Each takes its method's energies, and r²SCAN+rVV10's quantum vibrations of the atoms that the zero-point terms cover, with those under 50 cm⁻¹ raised to that. The spread is that of the methods with dispersion. It isn't the whole error, since tunnelling, other paths, anharmonic motion and the other atoms' entropy are left out. None is given where a barrier is too low for the theory, or from a molecule that the method binds by under 3kT. They haven't been checked against measurements, and aren't rates of growth or etching.", "tables": [{"of": "From the gas over the saddle. It's for a free site and an ideal gas at 1 Torr, and holds while adsorbed molecules mostly desorb again. None is given where they would mostly fill the site.", "rates": [{"celsius": 400, "log10_per_second": {"r²SCAN+rVV10": 4.2, "CCSD(T) on a cluster": 2.6, "HSE06-D3(BJ)": 4.0, "rev-vdW-DF2": 3.4, "RPBE": -0.2, "ωB97M-V": 2.5}, "spread_in_decades": 1.7}, {"celsius": 600, "log10_per_second": {"r²SCAN+rVV10": 3.7, "CCSD(T) on a cluster": 2.4, "HSE06-D3(BJ)": 3.6, "rev-vdW-DF2": 3.1, "RPBE": 0.3, "ωB97M-V": 2.4}, "spread_in_decades": 1.3}, {"celsius": 800, "log10_per_second": {"r²SCAN+rVV10": 3.4, "CCSD(T) on a cluster": 2.4, "HSE06-D3(BJ)": 3.3, "rev-vdW-DF2": 2.9, "RPBE": 0.7, "ωB97M-V": 2.4}, "spread_in_decades": 1.0}, {"celsius": 1000, "log10_per_second": {"r²SCAN+rVV10": 3.3, "CCSD(T) on a cluster": 2.4, "HSE06-D3(BJ)": 3.2, "rev-vdW-DF2": 2.8, "RPBE": 0.9, "ωB97M-V": 2.4}, "spread_in_decades": 0.9}]}, {"of": "From the path's start over the saddle. The molecule can desorb instead, so this doesn't rank gases by how readily they react.", "rates": [{"celsius": 400, "log10_per_second": {"r²SCAN+rVV10": 10.1, "CCSD(T) on a cluster": 9.0, "HSE06-D3(BJ)": 9.7, "rev-vdW-DF2": 9.9, "RPBE": null, "ωB97M-V": 8.3}, "spread_in_decades": 1.8}, {"celsius": 600, "log10_per_second": {"r²SCAN+rVV10": 10.6, "CCSD(T) on a cluster": 9.7, "HSE06-D3(BJ)": 10.3, "rev-vdW-DF2": 10.4, "RPBE": null, "ωB97M-V": 9.2}, "spread_in_decades": 1.4}, {"celsius": 800, "log10_per_second": {"r²SCAN+rVV10": 10.9, "CCSD(T) on a cluster": 10.2, "HSE06-D3(BJ)": 10.6, "rev-vdW-DF2": 10.8, "RPBE": null, "ωB97M-V": 9.7}, "spread_in_decades": 1.2}, {"celsius": 1000, "log10_per_second": {"r²SCAN+rVV10": 11.1, "CCSD(T) on a cluster": 10.5, "HSE06-D3(BJ)": 10.9, "rev-vdW-DF2": 11.0, "RPBE": null, "ωB97M-V": 10.1}, "spread_in_decades": 1.0}]}, {"of": "Backwards from the path's end over the saddle.", "rates": [{"celsius": 400, "log10_per_second": {"r²SCAN+rVV10": 4.6, "CCSD(T) on a cluster": 3.1, "HSE06-D3(BJ)": 4.1, "rev-vdW-DF2": 6.3, "RPBE": 6.3, "ωB97M-V": 2.9}, "spread_in_decades": 3.4}, {"celsius": 600, "log10_per_second": {"r²SCAN+rVV10": 6.7, "CCSD(T) on a cluster": 5.5, "HSE06-D3(BJ)": 6.3, "rev-vdW-DF2": 8.0, "RPBE": 8.0, "ωB97M-V": 5.4}, "spread_in_decades": 2.6}, {"celsius": 800, "log10_per_second": {"r²SCAN+rVV10": 8.0, "CCSD(T) on a cluster": 7.0, "HSE06-D3(BJ)": 7.6, "rev-vdW-DF2": 9.0, "RPBE": 9.0, "ωB97M-V": 6.9}, "spread_in_decades": 2.1}, {"celsius": 1000, "log10_per_second": {"r²SCAN+rVV10": 8.9, "CCSD(T) on a cluster": 8.1, "HSE06-D3(BJ)": 8.6, "rev-vdW-DF2": 9.7, "RPBE": 9.7, "ωB97M-V": 8.0}, "spread_in_decades": 1.7}]}]}, "states": {"about": "All of these are r²SCAN+rVV10's, unless a key names another method. An atom's number is its place in the cell, and a bonded neighbour is any atom within about 1.3 times the sum of the covalent radii, which at a saddle can be a mere contact. Energies count from the surface before the step, with any arriving gas far away. An imaginary wavenumber is from DFT's curvature along a direction that the optimiser's model gave, so its size is a lower limit. Stiff vibrations are the harmonic ones above 1300 cm⁻¹, of the atoms around the reacting bonds alone. Bader's charges are left out where their basins were doubtful, and on a slab with covalent bonds between like atoms, where their signs can mislead. Löwdin's are on another scale, and are too positive by the electrons that their orbitals miss, as their mean shows. A slab's gap and edges are those of the whole thin slab at its k-points, surface states and underside included, so they aren't the material's own. Those points omit Γ, so they can overstate even the slab's gap, and serve only to compare states. Where a molecule has no bound empty level, its LUMO is a state of its box. The dipole is the whole cell's, and is positive where its positive end is on top.", "in_order": [{"state": "the surface before the step", "is": "a minimum", "bonded_neighbours_Å": {"Ge11": "Si23 2.38, Si27 2.38, Ge12 2.48", "Ge12": "Si24 2.47, Si28 2.47, Ge11 2.48"}, "loewdin_charges_e": {"Ge11": 0.19, "Ge12": -0.16, "mean of all atoms": 0.04}, "gap_eV": {"r²SCAN+rVV10": 1.22, "HSE06-D3(BJ)": 1.64}, "band_edges_from_the_vacuum_eV": {"r²SCAN+rVV10": {"highest_filled": -5.28, "lowest_empty": -4.06}, "HSE06-D3(BJ)": {"highest_filled": -5.48, "lowest_empty": -3.83}}, "dipole_e_Å": 0.16}, {"state": "the arriving gas", "is": "a molecule of C₂H₄", "stiff_vibrations_per_cm": [1384, 1472, 1683, 3119, 3139, 3196, 3226], "bonded_neighbours_Å": {"C159": "H161 1.08, H162 1.08, C160 1.32", "C160": "H164 1.08, H163 1.08, C159 1.32"}, "loewdin_charges_e": {"C159": -0.29, "C160": -0.29, "mean of all atoms": 0.04}, "homo_lumo_gap_eV": {"r²SCAN+rVV10": 6.24, "HSE06-D3(BJ)": 7.1}}, {"state": "the path's start", "is": "a minimum", "energy_eV": -0.7, "lengths_Å": {"C159–Ge11": 2.43, "C160–Ge12": 3.5}, "stiff_vibrations_per_cm": [1311, 1457, 1566, 3129, 3131, 3214, 3239], "bonded_neighbours_Å": {"Ge11": "C160 2.32, C159 2.43, Si23 2.40, Si27 2.40, Ge12 2.62", "Ge12": "Si28 2.47, Si24 2.47, Ge11 2.62", "C159": "H162 1.08, H161 1.08, C160 1.37, Ge11 2.43", "C160": "H163 1.08, H164 1.08, C159 1.37, Ge11 2.32"}, "loewdin_charges_e": {"Ge11": 0.2, "Ge12": -0.18, "C159": -0.23, "C160": -0.26, "mean of all atoms": 0.04}, "gap_eV": {"r²SCAN+rVV10": 1.81, "HSE06-D3(BJ)": 2.23}, "dipole_e_Å": 0.5, "other_bonds_since_the_reactants": "Ge11–C160 formed"}, {"state": "the saddle", "is": "a saddle", "energy_eV": -0.41, "lengths_Å": {"C159–Ge11": 2.18, "C160–Ge12": 2.87}, "imaginary_wavenumber_per_cm": 169, "stiff_vibrations_per_cm": [1454, 1522, 3110, 3150, 3200, 3250], "bonded_neighbours_Å": {"Ge11": "C159 2.18, Si23 2.40, Si27 2.40, Ge12 2.54", "Ge12": "Si24 2.44, Si28 2.44, Ge11 2.54", "C159": "H162 1.08, H161 1.08, C160 1.40, Ge11 2.18", "C160": "H164 1.08, H163 1.08, C159 1.40"}, "loewdin_charges_e": {"Ge11": 0.23, "Ge12": -0.21, "C159": -0.39, "C160": -0.19, "mean of all atoms": 0.04}, "gap_eV": {"r²SCAN+rVV10": 1.31, "HSE06-D3(BJ)": 1.67}, "dipole_e_Å": 0.54}, {"state": "the path's end", "is": "a minimum", "energy_eV": -1.6, "lengths_Å": {"C159–Ge11": 2.02, "C160–Ge12": 2.02}, "stiff_vibrations_per_cm": [1436, 1446, 3049, 3060, 3099, 3121], "bonded_neighbours_Å": {"Ge11": "C159 2.02, Si23 2.38, Si27 2.38, Ge12 2.46", "Ge12": "C160 2.02, Si28 2.38, Si24 2.38, Ge11 2.46", "C159": "H161 1.09, H162 1.09, C160 1.54, Ge11 2.02", "C160": "H164 1.09, H163 1.09, C159 1.54, Ge12 2.02"}, "loewdin_charges_e": {"Ge11": 0.17, "Ge12": 0.17, "C159": -0.45, "C160": -0.45, "mean of all atoms": 0.04}, "gap_eV": {"r²SCAN+rVV10": 1.98, "HSE06-D3(BJ)": 2.43}, "dipole_e_Å": 0.4}]}, "structures": {"about": "Positions in Å of the reacting groups and the atoms that hold them, with the vacuum along +z. The slab is periodic in its plane, so two bonded atoms may be printed a cell apart. The minima and saddles are r²SCAN+rVV10's.", "the path's start": "Ge11 8.55 7.69 14.85; Ge12 11.11 7.69 15.43; Si23 7.80 5.71 13.73; Si24 11.42 5.84 13.81; Si27 7.80 9.67 13.73; Si28 11.42 9.53 13.81; C159 6.80 7.69 16.52; C160 8.03 7.69 17.11; H161 6.27 8.62 16.32; H162 6.27 6.77 16.32; H163 8.51 8.61 17.43; H164 8.50 6.76 17.42", "the saddle": "Ge11 8.53 7.69 14.85; Ge12 11.03 7.69 15.29; Si23 7.79 5.70 13.73; Si24 11.43 5.80 13.80; Si27 7.79 9.67 13.73; Si28 11.43 9.57 13.80; C159 7.75 7.69 16.88; C160 9.06 7.69 17.38; H161 7.18 8.61 16.93; H162 7.18 6.77 16.93; H163 9.55 8.61 17.65; H164 9.55 6.77 17.65", "the path's end": "Ge11 8.38 7.69 14.96; Ge12 10.84 7.69 14.96; Si23 7.77 5.72 13.77; Si24 11.45 5.72 13.77; Si27 7.77 9.65 13.77; Si28 11.45 9.65 13.77; C159 8.84 7.69 16.93; C160 10.38 7.69 16.93; H161 8.41 8.57 17.41; H162 8.42 6.80 17.41; H163 10.80 8.57 17.41; H164 10.80 6.80 17.41"}, "run_times": ["relaxations with the learned potential PET-MAD and D3(BJ) (158 atoms): 49 s on 8 vCPUs (AMD EPYC).", "search for the step's paths with the learned potential PET-MAD and D3(BJ) (164 atoms): 1,373 s on 16 vCPUs (Intel Xeon).", "r²SCAN+rVV10 relaxation in our DFT code, with the learned potential PET-MAD choosing the steps, 2 runs (158 to 164 atoms): 53 to 93 s each on 16 vCPUs (AMD EPYC).", "r²SCAN+rVV10 single point in our DFT code, with a search for lower electronic states, 5 runs (158 to 164 atoms): 80 to 400 s each on 16 vCPUs (AMD EPYC, Intel Xeon).", "r²SCAN+rVV10 relaxation of a molecule in our DFT code, with the learned potential PET-MAD choosing the steps (6 atoms): 15 s on 8 vCPUs (AMD EPYC).", "r²SCAN+rVV10 single point of a molecule in our DFT code, with a search for lower electronic states (6 atoms): 28 s on 8 vCPUs (AMD EPYC).", "r²SCAN+rVV10 search for saddles and their ends in our DFT code, with the learned potential PET-MAD choosing the steps (164 atoms): 566 s on 16 vCPUs (AMD EPYC).", "rev-vdW-DF2 single point of a molecule in our DFT code, with a search for lower electronic states (6 atoms): 9 s on 8 vCPUs (AMD EPYC).", "RPBE single point of a molecule in our DFT code, with a search for lower electronic states (6 atoms): 5 s on 8 vCPUs (AMD EPYC).", "HSE06-D3(BJ) single point of a molecule in our DFT code, with a search for lower electronic states (6 atoms): 13 s on 8 vCPUs (AMD EPYC).", "ωB97M-V single point of a molecule in our DFT code, with a search for lower electronic states (6 atoms): 30 s on 8 vCPUs (AMD EPYC).", "rev-vdW-DF2 single point in our DFT code, with a search for lower electronic states (158 atoms): 59 s on 16 vCPUs (AMD EPYC).", "RPBE single point in our DFT code, with a search for lower electronic states (158 atoms): 41 s on 16 vCPUs (AMD EPYC).", "HSE06-D3(BJ) single point in our DFT code, with a search for lower electronic states (158 atoms): 26 s on one H200.", "ωB97M-V single point in our DFT code, with a search for lower electronic states (158 atoms): 66 s on one H200.", "rev-vdW-DF2 single points on 3 structures in our DFT code, with a search for lower electronic states (164 atoms): 255 s on 16 vCPUs (AMD EPYC).", "RPBE single points on 3 structures in our DFT code, with a search for lower electronic states (164 atoms): 205 s on 16 vCPUs (AMD EPYC).", "HSE06-D3(BJ) single points on 3 structures in our DFT code, with a search for lower electronic states (164 atoms): 83 s on one H200.", "ωB97M-V single points on 3 structures in our DFT code, with a search for lower electronic states (164 atoms): 210 s on one H200.", "r²SCAN+rVV10 force constants by finite differences in our DFT code, 4 runs (158 to 164 atoms): 310 to 1,767 s each on 16 vCPUs (AMD EPYC, Intel Xeon).", "r²SCAN+rVV10 force constants by finite differences in our DFT code (6 atoms): 66 s on 8 vCPUs (AMD EPYC).", "single points of a molecule or a capped cluster in HSE06-D3(BJ), ωB97M-V, r²SCAN+rVV10, in a triple-zeta basis, in our DFT code, 5 runs (6 to 27 atoms): 3 to 79 s each on 8 vCPUs (AMD EPYC, Intel Xeon).", "CCSD(T) of a molecule or a capped cluster in a triple-zeta basis, with MP2 in a quadruple-zeta one, in our DFT code, 4 runs (21 to 27 atoms): 72 to 411 s each on 32 vCPUs (AMD EPYC, Intel Xeon).", "CCSD(T) of a molecule or a capped cluster in a triple-zeta basis, with MP2 in a quadruple-zeta one, in our DFT code (6 atoms): 5 s on 8 vCPUs (AMD EPYC)."]}